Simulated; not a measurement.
{"title": "On Ir(111) with an adatom, one Ir atom takes 3 HCOO", "sort": "ligands on a metal's adatom", "process": "A model of a step in thermal atomic layer etching. Materials and reagents are varied systematically, so this pair needn't be a known or workable etch.", "surface": "Ir(111) with an adatom. The reacting atom is the added Ir. It starts with 3 Ir as neighbours.", "notation": "Each energy is that of its equation's right side less the left, so it's negative where energy is released. What isn't in square brackets is a gas.", "series": [{"series": "On metals with an adatom, a metal atom takes 3 HCOO", "what_changes": "the surface", "here": "Ir(111) with an adatom"}, {"series": "On a face-centred cubic metal's (111) face with an adatom, a metal atom takes 3 HCOO", "what_changes": "the metal", "here": "Ir"}, {"series": "On Ir(111) with an adatom, one Ir atom takes 3 of an anionic ligand", "what_changes": "the ligand", "here": "HCOO"}, {"series": "On Ir(111) with an adatom, one Ir atom takes one HCOO after another", "what_changes": "their number", "here": 3}], "method": {"slab": "The slab was cut from the crystal at r²SCAN+rVV10's lattice, with 3 atomic layers, of which the lowest is held at the bulk's places. One further atom sits where the crystal would go on. For this record DFT relaxed all but the 25 held atoms of the slab's 76 (Ir₇₆), in a periodic cell of 13.55 by 13.55 Å at 60° (1.59 nm²) that is 25 Å high.", "dft": "Plane-wave PAW DFT in our DFT code, with a cutoff of 570 eV (around which the plane waves fade out), a 3×3 mesh of k-points centred on Γ, Gaussian smearing of 0.1 eV and a dipole correction. Each gas is one molecule in a box, at the same cutoff. Structures were converged on r²SCAN+rVV10's own forces, to 0.03 eV/Å unless a doubt says otherwise, by our optimiser, in which a learned potential only chooses the next point. Each energy is then a single point with a search for lower electronic states, magnetic ones included. The values in rev-vdW-DF2 and RPBE are such single points on r²SCAN+rVV10's structures, and not those methods' own minima or saddles. RPBE has no dispersion term, so can put a state that dispersion binds, as it does a large adsorbed molecule, far too high. VASP 6.6.1 repeated r²SCAN+rVV10's single points, with its own PAW datasets and a cutoff of 600 eV.", "search": "Each changed surface was searched with the potential PET-MAD-S 1.6, learned from r²SCAN without spin, with D3(BJ) added, in 144 relaxations from random starts, short hot dynamics and ligands placed anew. The lowest forms were then annealed and ranked again by a second learned potential, for further starts. Only forms in which every ligand is whole and bonded to the reacting atom, and no other metal atom has moved by over 1.6 Å, were counted. Each ligand also had to be no more than 0.3 Å further from the adatom than from the terrace. Molecules' shapes and spins were searched with the learned potential OrbMol-v2. DFT relaxed the lowest one or few of each, and its own lowest is given. A lower form may exist.", "crystal": "The bulk crystal is Ir in the space group Fm-3m, relaxed in r²SCAN+rVV10, with a 21×21×21 mesh of k-points."}, "known_errors": ["This sort of step hasn't been checked against measurements on surfaces.", "A search with twice the effort and another seed led DFT to a form of one of the changed surfaces over 0.1 eV lower in 11 of 46 repeated cases (by up to 1.33 eV). Those repeats were made without any deeper search. On halides, slabs with 1.5 to 2.1 times the atoms changed 12 cases' energies by 0.076 eV on average (2.1% of their mean size), and by at most 0.22. VASP, on the same structures and where it found the same total moments, changed 26 cases' energies by 0.035 eV on average (1.3% of their mean size), and by at most 0.18. A finer k-mesh changed 24 cases' energies by 0.007 eV on average (0.2% of their mean size), and by at most 0.08.", "Molecules and crystals passed our check of the changes between like cases, against measured or tabulated enthalpies, which include the vibrations that these energies lack. r²SCAN+rVV10's mean errors, with their shares of the enthalpies' mean size, were 0.17 eV (5%) for 19 sublimations of halides, 0.10 eV (9%) for 13 gaseous dimers and adducts, 0.31 eV (33%) for 9 gas reactions that each exchange two to four F for Cl (half of it from InF₃ alone) and 0.33 eV (35%) for 4 reactions that form gaseous acetylacetonates. In the first two groups its values mostly lie above the enthalpies. On r²SCAN+rVV10's structures the four shares were 4, 8, 50 and 52% in HSE06-D3(BJ); 11, 10, 39 and 46% in rev-vdW-DF2; 43, 42, 41 and 53% in RPBE; 4, 5, 35 and 24% in ωB97M-V.", "Energies are electronic ones, extrapolated to no smearing, with no zero-point, thermal or entropy terms and no spin–orbit coupling. They hold for this slab and coverage, and the slab's size wasn't varied for this case.", "These are differences between minima. No barrier was calculated, nor any decomposition of the ligands, and each gas is the one written molecule, though some would condense or form larger ones."], "values": [{"quantity": "energy to take up the last ligand from its acid", "definition": "[the surface with 2 HCOO on its Ir atom] + HCOOH → [the surface with 3 HCOO on its Ir atom] + 0.5 H₂", "eV": {"r²SCAN+rVV10": -0.92, "rev-vdW-DF2": -0.69, "RPBE": 0.08, "r²SCAN+rVV10 in VASP": null}, "agreement": "The 2 methods with dispersion agree on the sign, and span 0.23 eV, or 25% of r²SCAN+rVV10's value. RPBE, without dispersion, has the opposite sign to r²SCAN+rVV10."}, {"quantity": "energy for the atom to leave with its ligands", "definition": "[the surface with 3 HCOO on its Ir atom] → [the surface without its Ir atom] + Ir(HCOO)₃", "eV": {"r²SCAN+rVV10": 4.72, "rev-vdW-DF2": 4.14, "RPBE": 2.22, "r²SCAN+rVV10 in VASP": null}, "agreement": "The 2 methods with dispersion agree on the sign, and span 0.58 eV, or 12% of r²SCAN+rVV10's value. RPBE, without dispersion, has the same sign as r²SCAN+rVV10."}, {"quantity": "energy of the whole removal from this site", "definition": "[the starting surface] + 3 HCOOH → [the surface without its Ir atom] + Ir(HCOO)₃ + 1.5 H₂", "eV": {"r²SCAN+rVV10": 0.89, "rev-vdW-DF2": 1.06, "RPBE": 1.36, "r²SCAN+rVV10 in VASP": null}, "agreement": "The 2 methods with dispersion agree on the sign, and span 0.17 eV, or 19% of r²SCAN+rVV10's value. RPBE, without dispersion, has the same sign as r²SCAN+rVV10."}, {"quantity": "energy of the whole removal from the bulk crystal", "definition": "[one Ir atom's share of the bulk crystal] + 3 HCOOH → Ir(HCOO)₃ + 1.5 H₂", "eV": {"r²SCAN+rVV10": 3.03, "rev-vdW-DF2": 3.05, "RPBE": 3.15}, "agreement": "The 2 methods with dispersion agree on the sign, and span 0.02 eV, or 1% of r²SCAN+rVV10's value. RPBE, without dispersion, has the same sign as r²SCAN+rVV10."}], "notes": ["In the search for the surface with 3 HCOO on its Ir atom, the learned potential met a form 0.66 eV below its own lowest, in which a ligand was no longer bonded to the reacting atom, and which DFT didn't calculate. That form was passed over, so the state may be metastable.", "In rev-vdW-DF2 the atoms' moments differ much from r²SCAN+rVV10's in the starting surface.", "In RPBE the atoms' moments differ much from r²SCAN+rVV10's in the starting surface.", "VASP gave no energy for the starting surface, the surface with 2 HCOO on its Ir atom and the surface with 3 HCOO on its Ir atom. Its calculation crashed, or ran out of time or memory."], "states": {"about": "All of these are r²SCAN+rVV10's, unless a key names another method. An atom's number is its place in the cell, and a bonded neighbour is any atom within about 1.3 times the sum of the covalent radii. Atoms' moments are Hirshfeld's. Where a molecule has no bound empty level, its LUMO is a state of its box. A d band's centre is taken from 10 eV below the Fermi level to 5 eV above. The dipole is the whole cell's, and is positive where its positive end is on top. Numbers differ from state to state. Positions are those of the reacting atom, its ligands and their bonded neighbours, or of the atoms around a vacancy, with the vacuum along +z.", "each": [{"state": "the starting surface", "formula": "Ir₇₆", "bonded_neighbours_Å": {"Ir76": "Ir64 2.47, Ir63 2.47, Ir68 2.47"}, "bonds_that_tie_it_to_the_surface_Å": {"Ir76": [2.47, 2.47, 2.47]}, "bader_charges_e": {"Ir76": -0.07}, "moments_muB": {"cell": 1.5, "Ir76": 0.87}, "work_function_eV": 5.13, "d_band_centres_from_the_fermi_level_eV": {"Ir76": -1.83}, "dipole_e_Å": 0.3, "positions_Å": "Ir63 8.08 4.66 10.39; Ir64 10.90 4.66 10.39; Ir68 9.49 7.10 10.39; Ir76 9.49 5.48 12.26"}, {"state": "the surface with 2 HCOO on its Ir atom", "formula": "Ir₇₆C₂H₂O₄", "other_starts_relaxed_by_dft_lie_higher_by_eV": [0.29, 0.49], "bonded_neighbours_Å": {"Ir76": "O81 2.07, O79 2.07, Ir68 2.40, Ir64 2.48, Ir69 2.48"}, "bonds_that_tie_it_to_the_surface_Å": {"Ir76": [2.4, 2.48, 2.48]}, "ligands'_bonds_to_metal_atoms_Å": ["HCOO: O77–Ir63 2.11, O79–Ir76 2.07", "HCOO: O81–Ir76 2.07, O83–Ir73 2.11"], "rise_from_its_starting_place_Å": -0.12, "bader_charges_e": {"Ir76": 0.5, "O77": -1.18, "O79": -1.17, "O81": -1.17, "O83": -1.18, "sum over the ligands": -1.1}, "work_function_eV": 4.99, "d_band_centres_from_the_fermi_level_eV": {"Ir76": -2.19}, "dipole_e_Å": 0.43}, {"state": "the surface with 3 HCOO on its Ir atom", "formula": "Ir₇₆C₃H₃O₆", "other_starts_relaxed_by_dft_lie_higher_by_eV": [0.39, 0.39, 1.26], "bonded_neighbours_Å": {"Ir76": "O81 2.12, O79 2.12, O87 2.12, Ir69 2.45, Ir68 2.45, Ir64 2.45"}, "bonds_that_tie_it_to_the_surface_Å": {"Ir76": [2.45, 2.45, 2.45]}, "ligands'_bonds_to_metal_atoms_Å": ["HCOO: O77–Ir63 2.09, O79–Ir76 2.12", "HCOO: O81–Ir76 2.12, O83–Ir73 2.09", "HCOO: O85–Ir65 2.09, O87–Ir76 2.12"], "rise_from_its_starting_place_Å": -0.11, "bader_charges_e": {"Ir76": 0.69, "O77": -1.18, "O79": -1.17, "O81": -1.17, "O83": -1.18, "O85": -1.18, "O87": -1.17, "sum over the ligands": -1.63}, "work_function_eV": 4.98, "d_band_centres_from_the_fermi_level_eV": {"Ir76": -2.13}, "dipole_e_Å": 0.45, "positions_Å": "Ir63 8.12 4.69 10.38; Ir64 10.84 4.55 10.38; Ir65 13.57 4.69 10.38; Ir68 9.37 7.11 10.38; Ir69 12.32 7.11 10.38; Ir73 10.84 9.41 10.38; Ir76 10.84 6.26 12.14; O77 7.81 4.51 12.44; C78 8.44 4.87 13.48; O79 9.51 5.49 13.60; H80 7.94 4.58 14.41; O81 10.84 7.80 13.61; C82 10.84 9.04 13.48; O83 10.84 9.76 12.44; H84 10.84 9.61 14.41; O85 13.88 4.51 12.44; C86 13.25 4.87 13.48; O87 12.18 5.49 13.61; H88 13.75 4.58 14.41"}, {"state": "HCOOH", "formula": "CH₂O₂", "bonded_neighbours_Å": {"H1": "O2 0.97"}, "bader_charges_e": {"H1": 0.59, "O4": -1.21}}, {"state": "H₂", "formula": "H₂", "bonded_neighbours_Å": {"H1": "H2 0.74"}, "bader_charges_e": {"H1": 0.0, "H2": 0.0}}, {"state": "the surface without its Ir atom", "formula": "Ir₇₅", "work_function_eV": 5.44, "dipole_e_Å": 0.0}, {"state": "Ir(HCOO)₃", "formula": "IrC₃H₃O₆", "bonded_neighbours_Å": {"Ir1": "O6 2.07, O10 2.07, O12 2.07, O2 2.07, O8 2.07, O4 2.07, C11 2.43, C7 2.43, C3 2.43"}, "bader_charges_e": {"Ir1": 1.45, "O2": -1.12, "O4": -1.12, "O6": -1.12, "O8": -1.12, "O10": -1.12, "O12": -1.12}, "homo_lumo_gap_eV": {"r²SCAN+rVV10": 3.37}, "positions_Å": "Ir1 7.90 7.88 9.62; O2 7.46 8.06 7.61; C3 7.61 6.81 7.46; O4 7.91 6.14 8.50; H5 7.48 6.32 6.49; O6 6.24 7.03 10.53; C7 6.89 6.91 11.61; O8 8.09 7.32 11.61; H9 6.44 6.47 12.51; O10 8.07 9.81 10.37; C11 9.19 9.93 9.80; O12 9.61 8.94 9.13; H13 9.77 10.86 9.88"}]}, "run_times": ["r²SCAN+rVV10 relaxation in our DFT code, with the learned potential PET-MAD choosing the steps, 8 runs (76 to 88 atoms): 557 to 1,296 s each on 32 vCPUs (AMD EPYC, Intel Xeon).", "r²SCAN+rVV10 single point in our DFT code, with a search for lower electronic states, 8 runs (76 to 88 atoms): 857 to 2,019 s each on 32 vCPUs (AMD EPYC, Intel Xeon).", "rev-vdW-DF2 single point in our DFT code, with a search for lower electronic states (76 atoms): 478 s on 32 vCPUs (AMD EPYC).", "RPBE single point in our DFT code, with a search for lower electronic states (76 atoms): 606 s on 32 vCPUs (Intel Xeon).", "search for low forms with the learned potential PET-MAD and D3(BJ), 4 runs (75 to 88 atoms): 968 to 1,836 s each on 16 vCPUs (AMD EPYC, Intel Xeon).", "anneals by molecular dynamics, and relaxations with a learned potential, and not DFT, 3 runs (75 to 88 atoms): 46 to 126 s each on one shared H100.", "rev-vdW-DF2 single point in our DFT code, with a search for lower electronic states, 3 runs (75 to 88 atoms): 775 to 923 s each on 16 vCPUs (AMD EPYC).", "RPBE single point in our DFT code, with a search for lower electronic states, 3 runs (75 to 88 atoms): 591 to 834 s each on 16 vCPUs (AMD EPYC).", "search for a molecule's low forms with the learned potential OrbMol-v2, 3 runs (2 to 13 atoms): 11 to 90 s each on 8 vCPUs (AMD EPYC).", "r²SCAN+rVV10 relaxation of a molecule in our DFT code, with the learned potential OrbMol-v2 choosing the steps, 3 runs (2 to 13 atoms): 10 to 54 s each on 16 vCPUs (AMD EPYC).", "r²SCAN+rVV10 single point of a molecule in our DFT code, with a search for lower electronic states, 2 runs (2 to 5 atoms): 37 to 40 s each on 8 vCPUs (AMD EPYC).", "rev-vdW-DF2 single point of a molecule in our DFT code, with a search for lower electronic states, 2 runs (2 to 5 atoms): 16 to 21 s each on 8 vCPUs (AMD EPYC).", "RPBE single point of a molecule in our DFT code, with a search for lower electronic states, 2 runs (2 to 5 atoms): 8 to 13 s each on 8 vCPUs (AMD EPYC).", "r²SCAN+rVV10 relaxation in our DFT code, with the learned potential PET-MAD choosing the steps (75 atoms): 229 s on 16 vCPUs (AMD EPYC).", "r²SCAN+rVV10 single point in our DFT code, with a search for lower electronic states (75 atoms): 2,100 s on 16 vCPUs (AMD EPYC).", "r²SCAN+rVV10 single point of a molecule in our DFT code, with a search for lower electronic states (13 atoms): 57 s on 16 vCPUs (AMD EPYC).", "rev-vdW-DF2 single point of a molecule in our DFT code, with a search for lower electronic states (13 atoms): 51 s on 16 vCPUs (AMD EPYC).", "RPBE single point of a molecule in our DFT code, with a search for lower electronic states (13 atoms): 38 s on 16 vCPUs (AMD EPYC).", "r²SCAN+rVV10 single point of the bulk crystal in our DFT code, with a search for lower electronic states (1 atoms): 9 s on 16 vCPUs (AMD EPYC).", "rev-vdW-DF2 single point of the bulk crystal in our DFT code, with a search for lower electronic states (1 atoms): 8 s on 16 vCPUs (AMD EPYC).", "RPBE single point of the bulk crystal in our DFT code, with a search for lower electronic states (1 atoms): 6 s on 16 vCPUs (AMD EPYC)."]}